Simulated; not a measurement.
{"formula": "AlAsO4", "space_group": "P3_121", "property": "doping limits", "method": {"name": "r²SCAN supercells of the charged native defects, at one k-point, corrected for their size, and set against HSE06's band edges", "program": "VASP 6.6.1, with our DFT code for the band edges and the permittivity, and pydefect 0.10.1 for the correction", "known_error": "Where two crystals' limits differed by 0.75 eV or more, the one with the lower value had reached the higher measured carrier density in 26 of 26 p-type pairs, mostly against three oxides, and 36 of 47 n-type ones, and in wide gaps the limits can be too hopeful by 0.7 eV or more."}, "notes": ["A limit is the Fermi level at which the first of these native defects costs nothing, and says nothing of whether a dopant dissolves or is shallow.", "The remaining notes are on the crystal's structure and ground state.", "The gap in r²SCAN is typically 20 to 30% too narrow, by our tests."], "caution": "Some of these results are doubtful; see the notes after them.", "values": {"host_band_gap_eV": 6.28, "p_type_limit_above_valence_band_eV": 1.41, "n_type_limit_below_conduction_band_eV": null, "growth_for_these_limits": "the best for each doping", "are_only_lower_bounds": true}, "structure": {"cell": {"a": 5.035, "c": 11.265}, "sites": [["Al", "3a", 0.4576, 0, "1/3"], ["As", "3b", 0.4557, 0, "5/6"], ["O", "6c", 0.1087, 0.7019, 0.2809], ["O", "6c", 0.1178, 0.7138, 0.7866]], "relaxed_in": "r²SCAN", "starting_structure": "a measured one from the Crystallography Open Database"}, "ground_state": {"method": "r²SCAN", "program": "our DFT code", "energy_above_hull_meV_per_atom": 0, "magnetic_order": "none"}, "notes_on_the_results": {"notes": ["The limits are from vacancies of Al, As and O; the vacancy of a whole AsO₄ ion; interstitial Al, As and O; the antisites O on Al, O on As, Al on O, As on O, As on Al and Al on As. Net charges are in brackets, with any spin. With its electrons paired, each is taken at its usual charges, or, if it has none, at growing charges of both signs, up to one that is too great for it, and beyond 4 only as far as its ions' full charges lead. Unpaired electrons are tried where one of those states has a level for them. A listed state needn't be the defect's stable one anywhere in the gap, and at a high charge may include carriers that the host traps beside it. No molecular ion was calculated as an interstitial. The supercell has 72 atoms, and its images lie 10.1 Å apart. There, at one k-point, VASP relaxed 108 defect structures with PBEsol, and then, with r²SCAN, each defect's best at each charge that it held. A relaxation stops, often at its first step in the second functional, once it is predicted to gain under 4 meV more in the first or 8 meV in the second, and that gain is counted. One that runs out of steps may have up to 50 meV left. The size correction (after Kumagai and Oba) uses a static permittivity of 4.9 to 5.0 by axis.", "Aligned by the mean electrostatic potential, HSE06's valence-band top lies 0.87 eV below r²SCAN's, and its conduction-band bottom 0.40 eV above r²SCAN's, whose gap is 5.01 eV with the supercell's settings. The chemical potentials are bounded by the crystal's competing phases, calculated in our DFT code with r²SCAN at 0 K, and by O₂ at 1000 K and 1 bar, with free energies from CODATA and the NIST-JANAF tables. Any lower form of its own formula is ignored.", "p-type limit: 1.41 eV, counted from the valence-band top into the gap. With the Fermi level there, As on Al (2+) costs nothing. This is in the growth that favours p-type doping most, with chemical potentials, counted from the elements at 0 K, of −6.62 eV for Al, −2.03 eV for As and −1.10 eV for O, in equilibrium with O₂ gas at 1000 K and 1 bar and solid Al₂O₃ from the Materials Project.", "In that growth, with the Fermi level at the valence-band top, the formation energies, in the order in which the donors would pin it, are −2.82 eV for As on Al (2+), −2.15 eV for the O vacancy (2+), −3.21 eV for interstitial Al (3+), −3.14 eV for the AsO₄ vacancy (3+), −1.85 eV for As on O (3+), −2.87 eV for As on O (5+), −1.57 eV for interstitial As (3+), −1.27 eV for As on O (4+, spin 1/2), −0.74 eV for Al on O (3+), −0.46 eV for As on O (2+, spin 1/2), −1.14 eV for Al on O (5+), −0.70 eV for Al on O (4+, spin 1/2), −0.27 eV for interstitial Al (2+, spin 1/2), −0.09 eV for As on Al (+, spin 1/2), 0.09 eV for interstitial As (2+, spin 1/2), 1.36 eV for Al on O (2+, spin 1/2), 0.69 eV for the O vacancy (+, spin 1/2), 3.63 eV for As on O (+), 5.60 eV for Al on O (+), 7.52 eV for O on Al (+) and 10.15 eV for O on As (+). For a lower form of Al on O (3+) and a lower form of Al on O (5+) there is only a rough estimate from PBEsol, by which each would pin the Fermi level later. As on Al (2+) has 4 O at 1.70 Å, where Al had 4 O at 1.75 Å.", "n-type limit: not settled, since the whole cell rearranged around the Al vacancy (3−), which might pin first. The structures that did settle put it at 0.56 eV or more, counted from the conduction-band bottom into the gap. With the Fermi level at that value, interstitial O (2−) costs nothing. This is with chemical potentials, counted from the elements at 0 K, of −5.95 eV for Al, −0.80 eV for As and −1.57 eV for O, in equilibrium with solid As₂O₃ from the Materials Project and solid AlAsO₃ from Alexandria.", "In that growth, with the Fermi level at the conduction-band bottom, the formation energies, in the order in which the acceptors would pin it, are −1.11 eV for interstitial O (2−), −0.93 eV for Al on As (2−), 3.02 eV for O on Al (5−), 2.99 eV for O on Al (4−, spin 1/2), 2.65 eV for O on Al (3−), 0.99 eV for interstitial O (−, spin 1/2), 1.58 eV for Al on As (−, spin 1/2), 5.32 eV for Al on O (3−), 5.56 eV for O on As (3−), 3.23 eV for As on O (−), 6.70 eV for O on As (2−, spin 1/2), 5.53 eV for O on Al (−), 7.54 eV for Al on O (−) and 8.95 eV for O on As (−). For the As vacancy (5−), O on Al (2−), a lower form of O on As (3−), O on As (5−) and O on As (7−) there is only a rough estimate from PBEsol, by which each would pin the Fermi level later. Interstitial O (2−) has 1 As at 1.82 Å and 2 Al at 1.95 Å, and one O atom has moved 1.2 Å away from it.", "HSE06 often falls short in a gap this wide. DD-RSH-CAM, a hybrid whose exact exchange follows the crystal's screening in r²SCAN, puts the band edges 9.3 eV apart, by our DFT code and without spin–orbit coupling. In oxides that is often 0.5 eV or more too wide. With its edges in place of HSE06's, the same defects would give a p-type limit of 3.47 eV. That can't be trusted across so large a difference, but the limits from HSE06 are probably too hopeful.", "The AsO₄ vacancy (4+), interstitial As (5+), interstitial As (4+), O on Al (3+), O on Al (2+), O on As (3+), O on As (2+), As on O (7+) and As on O (6+) are left out, since each doesn't hold that charge here, and takes electrons from the valence band or from distant atoms. Al on O (2−), As on O (3−) and As on O (2−) are left out, since each doesn't hold that charge here, and gives electrons to the conduction band or to distant atoms."]}, "run_times": {"this_property": ["Our DFT code, r²SCAN single point (18 atoms, 50 k-points): 6 s on 4 vCPUs (Intel Xeon).", "Our DFT code, HSE06 single point with band energies (18 atoms, 36 k-points, bands at 1 k-point): 31 s on 16 vCPUs (Intel Xeon).", "Our DFT code, r²SCAN single point with band energies (18 atoms, 72 k-points, bands at 4 k-points): 9 s on 4 vCPUs (Intel Xeon).", "Our DFT code, r²SCAN DFPT Γ-point phonons, permittivity and Born charges with their ground state (18 atoms, 50 k-points, 72-point k-mesh for the field's response in a reduced basis): 7.9 min on 16 vCPUs (Intel Xeon).", "pydefect, finite-size charge corrections, 143 runs: 2 to 4 s each on 4 vCPUs, summing to 6.0 min.", "Our DFT code, r²SCAN DFPT permittivity and Born charges with their ground state (18 atoms, 50 k-points, 72-point k-mesh for the field's response in a reduced basis): 1.9 min on 16 vCPUs (AMD EPYC).", "Our DFT code, RPA@r²SCAN dielectric matrix at one q-point with its ground state (18 atoms, 4 k-points, 1,032 empty bands, 150 eV screening cutoff): 24 s on 16 vCPUs (AMD EPYC).", "Our DFT code, DD-RSH-CAM single point (18 atoms, 36 k-points): 32 s on 16 vCPUs (Intel Xeon).", "Our DFT code, DD-RSH-CAM's screened stand-in single point with band energies (18 atoms, 36 k-points, bands at 1 k-point): 43 s on 16 vCPUs (AMD EPYC).", "Its runs, timed or not, include those on the perfect crystal, and any on an element, but not those behind its hull of competing phases."]}}